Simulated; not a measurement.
{"formula": "BiCo3O8", "space_group": "P2_1", "property": "relaxed structure and formation energy", "method": {"name": "r²SCAN+U (U = 2.3 eV on Co)", "program": "dft", "known_error": "On oxides and halides with a U in our tests, it missed measured formation enthalpies by 0.03 eV per atom and volumes by 1% on average. Its competing phases and elements may have used any of our builds. Put on one zero, their energies agreed within 0.13 meV per atom in nine of ten, but about one magnetic run in fifty ended in another state."}, "notes": ["A learned potential took the relaxation's first steps, and DFT finished it. No distortion of lower symmetry was looked for, except any that an order of spins or orbitals brings, so the crystal may be unstable against one.", "The values with spin–orbit coupling rest on a further run, with no atom moved and the spins started along c. All the others leave it out. In our tests on four compounds of Pb, formation energies lay 0.12 eV per atom below measured enthalpies on average without the coupling, and 0.03 below with it.", "The hull is built from a list of measured and predicted phases of these elements, in the same method. Most of those were relaxed by a learned potential and then loosely by DFT, which in a few left the potential's cell as it was.", "The energies of the metals with a U, and of O₂, F₂ and Cl₂, each have a shift that is fitted to measured formation enthalpies.", "A label such as Bi1 counts that element's sites, in the structure's order.", "The formation energy is relative to rhombohedral Bi, Co's fitted energy and O₂'s fitted energy.", "In our tests on oxides, the gap in r²SCAN with a U missed measured ones by 0.5 eV on average, and was about as often too wide as too narrow.", "r²SCAN+U can choose the wrong magnetic order, or give one to a crystal that really has none."], "caution": "Some of these results are doubtful; see the notes after them.", "structure": {"cell": {"a": 8.228, "b": 8.207, "c": 8.278, "beta": 90.16}, "sites": [["Bi", "2a", 0.122, 0, 0.1277], ["Bi", "2a", 0.3725, 0.7492, 0.621], ["Co", "2a", 0.1019, 0.7222, 0.3729], ["Co", "2a", 0.1244, 0.4787, 0.6036], ["Co", "2a", 0.1465, 0.2476, 0.8522], ["Co", "2a", 0.3531, 0.4984, 0.3526], ["Co", "2a", 0.3754, 0.2712, 0.1042], ["Co", "2a", 0.3963, 0.0179, 0.8769], ["O", "2a", 0.0778, 0.7363, 0.1424], ["O", "2a", 0.1048, 0.9533, 0.3811], ["O", "2a", 0.1129, 0.7063, 0.5996], ["O", "2a", 0.1223, 0.2475, 0.6327], ["O", "2a", 0.1237, 0.5029, 0.3773], ["O", "2a", 0.1354, 0.4754, 0.8324], ["O", "2a", 0.1461, 0.2592, 0.0804], ["O", "2a", 0.1694, 0.016, 0.8688], ["O", "2a", 0.3281, 0.7268, 0.3617], ["O", "2a", 0.3513, 0.4906, 0.5792], ["O", "2a", 0.3662, 0.2688, 0.3278], ["O", "2a", 0.3728, 0.2439, 0.8795], ["O", "2a", 0.3808, 0.4935, 0.1219], ["O", "2a", 0.383, 0.0434, 0.1057], ["O", "2a", 0.3954, 0.7924, 0.8852], ["O", "2a", 0.4176, 0.0075, 0.651]], "relaxed_in": "r²SCAN+U (U = 2.3 eV on Co)", "before_relaxation": {"source": "a calculated one from the Materials Project", "space_group": "P2_1", "cell": {"a": 8.308, "b": 8.366, "c": 8.341, "beta": 90.01}, "sites": [["Bi", "2a", 0.1247, 0, 0.1271], ["Bi", "2a", 0.3731, 0.7522, 0.6228], ["Co", "2a", 0.1014, 0.7284, 0.3727], ["Co", "2a", 0.1258, 0.4805, 0.6049], ["Co", "2a", 0.1485, 0.2503, 0.8537], ["Co", "2a", 0.3526, 0.5032, 0.3512], ["Co", "2a", 0.3762, 0.272, 0.1018], ["Co", "2a", 0.3975, 0.0235, 0.8749], ["O", "2a", 0.079, 0.7387, 0.1448], ["O", "2a", 0.0997, 0.9558, 0.3854], ["O", "2a", 0.1128, 0.7069, 0.5985], ["O", "2a", 0.1211, 0.2518, 0.6323], ["O", "2a", 0.1298, 0.5077, 0.3757], ["O", "2a", 0.1389, 0.4757, 0.83], ["O", "2a", 0.15, 0.2631, 0.0802], ["O", "2a", 0.1715, 0.0262, 0.8659], ["O", "2a", 0.3288, 0.7305, 0.3602], ["O", "2a", 0.3538, 0.4932, 0.5774], ["O", "2a", 0.3647, 0.2731, 0.3282], ["O", "2a", 0.3723, 0.2492, 0.8799], ["O", "2a", 0.3737, 0.4983, 0.1293], ["O", "2a", 0.3884, 0.0493, 0.1015], ["O", "2a", 0.396, 0.7974, 0.8858], ["O", "2a", 0.4216, 0.0134, 0.6487]]}}, "values": {"formation_energy_eV_per_atom": -0.874, "energy_above_hull_meV_per_atom": 189, "band_gap_eV": 1.09, "gap_is_direct": false, "least_direct_gap_eV": 1.16, "density_g_per_cm3": 6.1, "volume_Å3_per_atom": 11.65, "magnetic_order": "antiferromagnetic", "kind_of_order_is_decided_in_this_method": true, "net_moment_μB_per_formula_unit": 0.0, "formation_energy_with_spin_orbit_eV_per_atom": -0.837, "band_gap_with_spin_orbit_eV": 1.05, "dimensions_of_bonding": 3, "is_polar": true, "nearest_neighbours_Å": {"Co–O": 1.81, "Bi–O": 2.14}, "neighbours": {"Bi1 and Bi2": "6 O at 2.14 to 2.22 Å", "Co1, Co2, Co3 and Co4": "6 O at 1.81 to 1.92 Å [CoO₆ octahedron, angles 82 to 103°]", "Co5 and Co6": "6 O at 1.83 to 1.91 Å [CoO₆ octahedron, angles 83 to 102°]", "O1, O2, O3, O6, O7, O8, O9, O10, O11, O14, O15 and O16": "2 Co at 1.85 to 1.92 Å (95 to 97° apart) and 1 Bi at 2.14 to 2.22 Å", "O4, O5, O12 and O13": "3 Co at 1.81 to 1.92 Å"}, "shortest_distances_of_other_pairs_Å": {"Co–Co": 2.77, "Bi–Co": 3.02}, "lowest_mixture_of_other_formulas": [{"formula": "Co3O4", "space_group": "Fd-3m", "share_of_atoms": 0.583, "formation_energy_eV_per_atom": -1.309, "structure_is_from": "the Materials Project"}, {"formula": "BiO2", "space_group": "C2/c", "share_of_atoms": 0.25, "formation_energy_eV_per_atom": -1.199, "structure_is_from": "the Materials Project"}, {"formula": "O2", "share_of_atoms": 0.167}], "energy_above_that_mixture_meV_per_atom": 189}, "notes_on_the_results": {"notes": ["The crystal's structure is within 0.1 Å of space group P4_1.", "Through its 6 O, each Bi shares edges with 6 Co. Through its 6 O, each Co shares edges with 2 Bi and 4 Co.", "Another structure of this formula, one from the Materials Project in space group P4_32_12, lies 6 meV per atom below the crystal. That structure has a formation energy of −0.881 eV per atom and 11.6 Å³ per atom, and is listed with 48 atoms in its primitive cell. On its own mesh of k-points, that structure's gap is 1.6 eV in r²SCAN+U (a full calculation may find another magnetic order, and a gap that differs by about 1 eV).", "Occupations of the d shells' natural orbitals, out of 1 for each spin, with U = 2.3 eV on Co: Co2, 0.98, 0.97 × 2, 0.36 × 2 in both spins; Co1, majority 1.00, 0.99 × 2, 0.55, 0.53 and minority 0.98 × 2, 0.50, 0.36, 0.23; Co4, 0.98 × 2, 0.97, 0.36, 0.35 in both spins; Co3, majority 0.99 × 2, 0.98, 0.55, 0.54 and minority 0.99, 0.98, 0.50, 0.36, 0.21. Other sites are left out.", "The electrons with a U may settle in several states, and this is the lowest that a search found in this cell.", "The band gap is indirect, from Γ to the zone-boundary point k = (0.5, 0.5, −0.5). The least direct gap lies at the zone-boundary point k = (0.5, 0.5, 0). Here k is in the reciprocal axes of the conventional cell."]}, "run_times": {"relaxation_and_ground_state": ["The learned potential PET-OMat, first guess at the structure, which DFT may not use (48 atoms): 12 s on 4 vCPUs (Intel Xeon).", "r²SCAN+U single point, 57 runs: from 26 s (48 atoms, 16 k-points, light settings) to 13 min (48 atoms, 3×3×3 k-mesh, spin-polarised) on 4 vCPUs, summing to 3.0 h.", "r²SCAN+U single point, 26 runs (spin-polarised): from 23 s (48 atoms, 16 k-points, light settings) to 3.6 min (48 atoms, 90 k-points) on 16 vCPUs, summing to 23 min.", "r²SCAN+U single point, 6 runs (spin-polarised): from 5 s (96 atoms, 8 k-points, light settings) to 13 s (96 atoms, 40 k-points) on one H100 GPU, summing to 46 s.", "r²SCAN+U search for the lowest filling of the orbitals, with its SCF unconverged, 2 runs (48 atoms, 4 k-points, spin-polarised, light settings): 4.8 to 11 min each on 4 vCPUs.", "r²SCAN+U single point (48 atoms, 3×3×3 k-mesh, spin-polarised): 19 min on 16 vCPUs (AMD EPYC).", "r²SCAN+U single point, 2 runs (48 atoms, 3×3×3 k-mesh, spin-polarised): 91 s to 3.0 min each on one H100 GPU.", "r²SCAN+U relaxation, 5 runs (spin-polarised): from 1.7 min (48 atoms, 36 k-points, 7 steps) to 15 min (48 atoms, 54 k-points, 14 steps) on 16 vCPUs, summing to 32 min.", "r²SCAN+U relaxation (48 atoms, 3×3×3 k-mesh, 9 steps): 2.4 min on 4 vCPUs (Intel Xeon 6975P-C).", "r²SCAN+U relaxation, 2 runs (48 atoms): 5 s (5×5×5 k-mesh, 3 steps) and 36 s (54 k-points, spin-polarised, 15 steps) on one H100 GPU.", "r²SCAN+U search for the lowest filling of the orbitals (48 atoms, 4 k-points, spin-polarised, light settings): 22 s on one H100 GPU.", "r²SCAN+U single point with band energies, 2 runs (48 atoms, 90 k-points, spin-polarised): 5.0 min (bands at 79 k-points) and 7.4 min (bands at 66 k-points) on 16 vCPUs.", "r²SCAN+U single point with band energies (48 atoms, 16 k-points, bands at 14 k-points, spin-polarised): 5 s on one H100 GPU.", "r²SCAN+U+SOC single point with band energies (48 atoms, 16 k-points, bands at 14 k-points): 13 min on 16 vCPUs (AMD EPYC).", "Together these used 40 vCPU-hours and 6.4 min of an H100."]}}